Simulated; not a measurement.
{"formula": "AlV3O9", "space_group": "C2/c", "property": "electric field gradients and quadrupole couplings", "method": {"name": "r²SCAN", "program": "dft", "known_error": "In our tests on 74 crystals, 83 quadrupole couplings of various elements lay typically 10% from the measured ones, and within 25% four times in five, though small ones can be far off."}, "notes": ["The gradients are for atoms at rest. Vzz is the tensor's principal value of largest size. A coupling is the size of eQVzz/h, for the isotope's tabulated quadrupole moment Q (Stone, IAEA, INDC(NDS)-0833, 2021). A site's number counts its element's sites in the structure's order.", "The remaining notes are on the crystal's structure and ground state.", "In our tests on thirteen oxides of pentavalent V, the gap in r²SCAN was from 13% narrower than the measured one to 30% wider, and more often wider."], "caution": "Some of these results are doubtful; see the notes after them.", "values": {"sites": {"Al": {"Vzz_1e21_V_per_m2": 0.64, "asymmetry": 0.74, "Vzz_axis": "towards a neighbouring O", "isotope": "27Al", "quadrupole_coupling_size_MHz": 2.26, "highest_NQR_line_MHz": 0.625}, "V1": {"Vzz_1e21_V_per_m2": 4.99, "asymmetry": 0.68, "isotope": "51V", "quadrupole_coupling_size_MHz": 6.28, "highest_NQR_line_MHz": 1.28}, "V2": {"Vzz_1e21_V_per_m2": 3.91, "asymmetry": 0.78, "isotope": "51V", "quadrupole_coupling_size_MHz": 4.91, "highest_NQR_line_MHz": 0.984}, "O1": {"Vzz_1e21_V_per_m2": 4.87, "asymmetry": 0.67, "isotope": "17O", "quadrupole_coupling_size_MHz": 3.02, "highest_NQR_line_MHz": 0.843}, "O2": {"Vzz_1e21_V_per_m2": 4.49, "asymmetry": 0.28, "isotope": "17O", "quadrupole_coupling_size_MHz": 2.78, "highest_NQR_line_MHz": 0.822}, "O3": {"Vzz_1e21_V_per_m2": -3.43, "asymmetry": 0.85, "isotope": "17O", "quadrupole_coupling_size_MHz": 2.12, "highest_NQR_line_MHz": 0.576}, "O4": {"Vzz_1e21_V_per_m2": -3.4, "asymmetry": 0.76, "isotope": "17O", "quadrupole_coupling_size_MHz": 2.1, "highest_NQR_line_MHz": 0.579}, "O5": {"Vzz_1e21_V_per_m2": -3.45, "asymmetry": 0.67, "isotope": "17O", "quadrupole_coupling_size_MHz": 2.14, "highest_NQR_line_MHz": 0.596}}}, "structure": {"cell": {"a": 13.838, "b": 6.852, "c": 9.839, "beta": 125.85}, "sites": [["Al", "4c", 0.25, 0.25, 0], ["V", "4e", 0, 0.4857, 0.25], ["V", "8f", 0.1248, 0.1031, 0.1823], ["O", "4a", 0, 0, 0], ["O", "8f", 0.0733, 0.3337, 0.1937], ["O", "8f", 0.1033, 0.3762, 0.9075], ["O", "8f", 0.1693, 0.0355, 0.8475], ["O", "8f", 0.2333, 0.1294, 0.1586]], "relaxed_in": "r²SCAN", "starting_structure": "a calculated one from the Alexandria database"}, "ground_state": {"method": "r²SCAN", "program": "dft", "energy_above_hull_meV_per_atom": 5, "magnetic_order": "none"}, "notes_on_the_results": {"notes": ["By Löwdin's projections, Al's p orbital along the axis of Vzz holds 0.42 electrons, and the two across it 0.42 each on average. These counts move charge from anions to cations, so they compare only between sites with like neighbours, and to about 0.03 electron. So small an imbalance says little about the gradient.", "Where the asymmetry is near 1, Vzz's sign and axis say little."]}, "run_times": {"this_property": ["r²SCAN single point with electric field gradients (26 atoms, 108 k-points): 17 s on 16 vCPUs (Intel Xeon).", "r²SCAN single point (26 atoms, 108 k-points): 9 s on 16 vCPUs (AMD EPYC).", "Together these used 6.9 vCPU-minutes."]}}